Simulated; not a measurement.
{"formula": "Cu2MgSiS4", "space_group": "Pmn2_1", "property": "the gap in a hybrid whose share of exact exchange follows the crystal's screening", "method": {"name": "a dielectric-dependent hybrid, starting from the crystal as relaxed in r²SCAN", "program": "dft", "run_in": "DD-r²SCANH with spin–orbit coupling", "in_general": "DD-r²SCANH is r²SCAN with a share 1/ε∞ of exact exchange at every range. Elements beyond Ni bring spin–orbit coupling, except beside some lanthanides. Zero-point motion, narrowing wide gaps by up to 1 eV, is omitted. Allowing for both, over 39 solids (Riemelmoser et al., 2026, Nat. Commun. 17, 8323) its mean error was 0.1 eV for gaps under 4.5 eV and 0.4 above. HSE06 rivals it only below 2 eV. The DFT code gives the permittivity and the levels, and our own scripts find the band edges among them.", "caveats": ["This hybrid has no fitted number, but its authors chose r²SCAN as its base by agreement with measured band gaps, and this crystal may have been among those compared."]}, "notes": ["The DFT code calculated the crystal as relaxed in r²SCAN, with no atom moved, in the dielectric-dependent hybrid DD-r²SCANH, which here is r²SCAN with 16.6% exact exchange at every range."], "structure": {"cell": {"a": 7.543, "b": 6.406, "c": 6.17}, "sites": [["Cu", "4b", 0.2479, 0.1766, 0], ["Mg", "2a", 0, 0.3439, 0.4897], ["Si", "2a", 0, 0.678, 0.9919], ["S", "2a", 0, 0.3587, 0.889], ["S", "2a", 0, 0.6953, 0.3389], ["S", "4b", 0.2284, 0.8379, 0.8691]], "relaxed_in": "r²SCAN", "starting_structure": "a measured one from the Crystallography Open Database"}, "values": {"band_gap_by_DD-r²SCANH_in_eV": 3.43, "excess_of_the_least_direct_gap_over_the_band_gap_by_DD-r²SCANH_in_eV": 0, "electronic_permittivity_by_r²SCAN": 6.02}, "notes_on_the_results": {"notes": ["That share is the inverse of the electronic permittivity, which by perturbation theory in r²SCAN is 6.02, the mean of the principal values 5.78, 6.11 and 6.17.", "Band gap in DD-r²SCANH, with spin–orbit coupling: 3.43 eV, direct, at Γ. Without the coupling the band gap is 3.44 eV. The change that the coupling makes was found on a coarser k-mesh."]}, "run_times": {"this_calculation": ["r²SCAN DFPT permittivity and Born charges with their ground state (16 atoms, 54 k-points, further k-points of its own for the field's response): 2.8 min on 4 vCPUs (Intel Xeon 6975P-C).", "r²SCAN-based global hybrid single point with band energies, 2 runs (16 atoms): 83 s (3×3×3 k-mesh, bands at 7 k-points) and 2.1 min (36 k-points, bands at 6 k-points) on 16 vCPUs (AMD EPYC).", "r²SCAN+SOC single point with band energies (16 atoms, 24 k-points, with a search for the band edges over many further k-points): 29 s on 16 vCPUs (AMD EPYC).", "r²SCAN-based global hybrid+SOC single point (16 atoms, 3×3×3 k-mesh): 5.3 min on 16 vCPUs (Intel Xeon).", "Together these used 2.7 vCPU-hours."]}}